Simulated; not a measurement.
{"formula": "HfO2", "space_group": "Pbca", "property": "relaxed structure and formation energy", "method": {"name": "r²SCAN", "program": "dft", "known_error": "On oxides and halides in our tests, it missed measured formation enthalpies by 0.07 eV per atom and volumes by 1% on average. Its competing phases and elements may have used any of our builds. Put on one zero, their energies agreed within 0.13 meV per atom in nine of ten, but about one magnetic run in fifty ended in another state."}, "notes": ["A learned potential took the relaxation's first steps, and DFT finished it. No distortion of lower symmetry was looked for, except any that an order of spins or orbitals brings, so the crystal may be unstable against one.", "The values with spin–orbit coupling rest on a further run, with no atom moved. All the others leave it out.", "The hull is built from a list of measured and predicted phases of these elements, in the same method. Most of those were relaxed by a learned potential and then loosely by DFT, which in a few left the potential's cell as it was.", "In our tests the cohesive energies of 22 transition metals missed by 0.4 eV per atom on average, and a compound carries its elements' errors in proportion.", "A label such as O1 counts that element's sites, in the structure's order.", "A crystal with this formula and space group has been made, but this one began from another, predicted structure, and needn't have the same arrangement of atoms.", "The formation energy is relative to hcp Hf and O₂ molecules.", "The relaxed crystal is itself among the listed phases, one from the Materials Project.", "The gap in r²SCAN is typically 20 to 30% too narrow, by our tests."], "caution": "Some of these results are doubtful; see the notes after them.", "values": {"formation_energy_eV_per_atom": -3.792, "energy_above_hull_meV_per_atom": 10, "cohesive_energy_eV_per_atom": 7.81, "band_gap_eV": 4.56, "gap_is_direct": true, "least_direct_gap_eV": 4.56, "density_g_per_cm3": 10.09, "volume_Å3_per_atom": 11.55, "magnetic_order": "none", "formation_energy_with_spin_orbit_eV_per_atom": -3.787, "band_gap_with_spin_orbit_eV": 4.55, "least_direct_gap_with_spin_orbit_eV": 4.55, "dimensions_of_bonding": 3, "is_polar": false, "nearest_neighbours_Å": {"Hf–O": 2.05}, "neighbours": {"Hf": "7 O at 2.05 to 2.23 Å", "O1": "3 Hf (1 at 2.05, 1 at 2.06 and 1 at 2.12 Å)", "O2": "4 Hf (1 at 2.18, 2 at 2.19 and 1 at 2.23 Å)"}, "shortest_distances_of_other_pairs_Å": {"Hf–Hf": 3.29}, "lowest_mixture_of_other_formulas": [{"formula": "Hf7O13", "space_group": "P-1", "share_of_atoms": 0.952, "formation_energy_eV_per_atom": -3.582, "structure_is_by_analogy": true}, {"formula": "O2", "space_group": "C2/m", "share_of_atoms": 0.048, "formation_energy_eV_per_atom": -0.028, "structure_is_from": "the Materials Project"}], "energy_above_that_mixture_meV_per_atom": -379}, "measured": ["Measured on HfO2 (amorphous): band gap 5.7 eV (electron energy loss spectroscopy).", "Measured on HfO2 (phase not stated): band gap 5.68 eV.", "Measured on HfO2 (phase not stated): band gap 5.55 eV.", "Measured on HfO2 (monoclinic, P21/c): cohesive energy 7.6959 eV per atom (0 K).", "Measured on HfO2 (monoclinic, P21/c): cohesive energy 7.81 eV per atom (atomization enthalpy at 298 K, thermochemical cycle).", "Measured on HfO2 (phase not stated): density 10.1 g/cm³.", "Measured on HfO2 (tetragonal, P42/nmc): density 10.1 g/cm³.", "Measured on HfO2 (tetragonal, P42/nmc): density 10.01 g/cm³ (high-temperature phase).", "Measured on HfO2 (phase not stated): formation enthalpy -1136 kJ/mol.", "Measured on HfO2 (phase not stated): formation enthalpy -271.5 kcal/mol (298 K).", "Measured on HfO2 (monoclinic, P21/c): formation enthalpy -1144.7 kJ/mol (298 K).", "Measured on HfO2 (monoclinic, P21/c): smallest direct gap 5.61 eV (powder, 300 K, diffuse reflectance).", "Measured: volume 11.04 Å³/atom (diffraction)."], "structure": {"cell": {"a": 5.162, "b": 5.293, "c": 10.143}, "sites": [["Hf", "8c", 0.041, 0.1575, 0.138], ["O", "8c", 0.1716, 0.6642, 0.5329], ["O", "8c", 0.2471, 0.5878, 0.7761]], "relaxed_in": "r²SCAN", "before_relaxation": {"source": "a calculated one from the Materials Project", "space_group": "Pbca", "cell": {"a": 5.141, "b": 5.259, "c": 10.094}, "sites": [["Hf", "8c", 0.0407, 0.1573, 0.1381], ["O", "8c", 0.1686, 0.6671, 0.5336], ["O", "8c", 0.2476, 0.5875, 0.7763]]}}, "notes_on_the_results": {"notes": ["Through its 7 O, Hf shares edges with 7 Hf, and corners with 4 Hf.", "The crystal lies 10 meV per atom above another structure of this formula, a measured one (COD 1528988) in space group P2_1/c. That structure has a formation energy of −3.802 eV per atom and 11.6 Å³ per atom, and is listed with 12 atoms in its primitive cell. On its own mesh of k-points, that structure's gap is 4.6 eV in r²SCAN.", "No moments survive from a start with parallel spins.", "The band gap is direct, at Γ."]}, "run_times": {"relaxation_and_ground_state": ["The learned potential PET-MAD, first guess at the structure, which DFT may not use (24 atoms): 11 s on 4 vCPUs (Intel Xeon).", "r²SCAN single point, 3 runs (24 atoms): from 12 s (24 k-points) to 26 s (144 k-points) on 4 vCPUs (AMD EPYC), summing to 58 s.", "r²SCAN relaxation (24 atoms, 36 k-points, 6 steps): 20 s on 16 vCPUs (Intel Xeon).", "r²SCAN single point with band energies (24 atoms, 36 k-points, bands at 72 k-points): 12 s on 16 vCPUs (AMD EPYC).", "r²SCAN single point with band energies (24 atoms, 36 k-points, bands at 4 k-points): 12 s on 4 vCPUs (AMD EPYC).", "r²SCAN+SOC single point with band energies (24 atoms, 24 k-points, bands at 12 k-points): 20 s on 16 vCPUs (AMD EPYC).", "Together these used 19 vCPU-minutes."]}}